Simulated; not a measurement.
{"material": "amorphous SiO₂/largely crystalline HfO₂ with an oxide layer of W", "family": "dipole layers between amorphous silica and largely crystalline hafnia", "design": {"dopant": "W", "codopant": null, "share": 50}, "added_cations_1e14_per_cm2": {"W": 7.26}, "method": "Learned potentials made this structure. NEP89 quenched the two films, and PET-MAD relaxed them, and then, with every mass set to 25 u, melted the middle of the stack at 5000 K, held it at 3200 K for 4.5 ps, cooled it to 1400 K in 9 ps and then to 100 K, and relaxed it. r²SCAN at 500 eV (PAW, Γ point, dipole correction) then relaxed it for up to 12 steps, towards 0.12 eV/Å. Atoms tagged 0 stayed where the potentials put them, and those tagged 2 moved as one body. The undoped stacks' and crystalline oxides' values were calculated beforehand in the DFT code, with the same PAW files. A threshold shift is the vacuum step of a blank, which is the same stack with a layer of HfO₂, less this stack's.", "check_against_measurements": "This method missed its check: for six elements, differences between mean shifts were 0.32 V off, where 0.25 was allowed and predicting no change gives 0.44. That supports a large change's direction, and not its size. The other quantities are unchecked. No measured shift was compared for W.", "limits": "There is no silicon channel, gate metal or fixed charge, and the layer was put at the interface by hand. The potentials have no explicit long-range electrostatics. PET-MAD's energies favour large dipoles more than r²SCAN's do, so it probably exaggerates differences between layers. The slab's free faces can set its gap. The melt's height is fixed by an assumed volume for each oxide, which the added thickness mostly repeats.", "note": "This is one small glass. Its step scatters from glass to glass by 0.6 to 1.2 V, depending on the layer, so only the mean of many is a prediction. A state's shares are as the DFT code divides it among the atoms, and another division would give other shares.", "zero_of_the_shifts": "The blank only adds HfO₂ to HfO₂, which should shift nothing, yet its vacuum step lies 0.26 ± 0.05 V from that of the stack with no layer, for an unknown cause. So the zero of these shifts is unsure by about that much, and those from the blank were mostly more negative than the measured ones. This layer's mean shift is negative from the blank and positive from the stack with no layer, so the calculation doesn't show which way it moves a threshold.", "threshold_shift_of_all_cells_V": {"mean": -0.239, "standard_error": 0.08, "cells": 127, "mean_from_the_stack_with_no_layer": 0.022}, "r2SCAN": {"vacuum_step_hafnia_less_silica_eV": -3.085, "slab_gap_eV": 1.361, "highest_filled_state_shares": {"O": 0.95, "Si": 0.05, "Hf": 0.0, "W": 0.0}, "lowest_empty_state_shares": {"O": 0.37, "Si": 0.0, "Hf": 0.05, "W": 0.57}, "threshold_shift_V": 1.492, "largest_force_left_eV_per_angstrom": 0.219, "dopants": {"W": {"effective_coordination_number": 4.37, "oxygen_bond_angstrom": 1.82, "share_of_its_oxygens_on_Si": 0.09, "share_of_its_oxygens_on_Hf": 0.5}}, "Si_O_Si_bridges": 47, "oxygens_on_one_Si": 3, "O_O_bonds": 0}, "structure_from_the_learned_potentials": {"cell_angstrom": [10.5, 10.5, 31.0], "elements": "O O O Si O O Si O O Si Si Si O O Si Si O Si O Si O Si Si Si O O Si O Si O O O Si Si O O Si O O Si O O Si O O O O O O O O O O Si O Si Si O O Si O O O O O O O O Si O O O O O O O Hf Hf Hf Hf Hf Hf O Hf O Hf O O O O Hf O Hf O O O Hf O O Hf O O O O O O Hf Hf O O O O Hf Hf O O O O O O O O O O Hf O O O O O Hf Hf Hf Hf O Hf O Hf O O O O O Hf O O O O O O O W O O O W O W O O O W O O O O O O O W W O W O O W", "tags": "10010000100000111011110111110010001010000100001011110011000110000111010121122221211111121222112222112211111121212121211121222121221122221212122111111111111111111111111111111111", "positions_angstrom": [[0.902, 0.666, 12.471], [1.394, 6.51, 7.551], [8.62, 4.161, 5.294], [0.504, 4.361, 11.727], [8.257, 10.079, 8.833], [5.277, 7.773, 5.765], [3.845, 8.242, 6.333], [9.301, 0.424, 6.732], [5.807, 2.079, 12.058], [4.896, 7.31, 9.044], [1.675, 0.043, 8.919], [8.517, 4.153, 8.422], [9.757, 8.275, 7.465], [2.667, 0.768, 7.882], [8.346, 9.631, 10.438], [6.988, 1.565, 11.039], [8.423, 2.068, 11.458], [6.628, 7.547, 6.619], [4.225, 5.923, 9.695], [2.353, 0.405, 11.927], [1.878, 4.915, 11.011], [9.918, 3.326, 14.106], [4.367, 3.67, 6.336], [4.072, 8.276, 11.835], [6.803, 7.788, 15.724], [8.334, 5.281, 9.618], [9.212, 6.47, 10.382], [0.216, 2.843, 11.228], [2.022, 5.938, 6.168], [6.277, 7.185, 8.186], [4.057, 2.314, 10.044], [3.202, 4.806, 6.202], [3.911, 0.792, 6.872], [8.727, 9.536, 7.383], [6.571, 2.323, 9.624], [3.847, 7.892, 7.937], [9.954, 1.426, 11.91], [3.892, 2.138, 5.914], [4.679, 3.568, 7.926], [0.535, 7.675, 8.272], [0.061, 2.708, 6.462], [6.146, 5.898, 14.179], [7.195, 4.681, 5.964], [7.486, 8.92, 6.551], [1.434, 8.998, 8.515], [0.747, 5.16, 5.452], [8.162, 6.646, 19.982], [3.81, 9.864, 6.091], [0.037, 6.994, 9.619], [6.987, 10.408, 10.981], [5.099, 8.267, 13.21], [3.261, 1.684, 12.404], [7.202, 4.192, 7.502], [10.064, 4.243, 6.113], [9.868, 5.56, 11.577], [3.416, 5.443, 11.07], [5.148, 2.332, 8.854], [7.341, 6.294, 5.903], [0.371, 0.977, 8.718], [4.331, 2.598, 11.619], [2.334, 0.193, 10.336], [2.702, 7.331, 5.579], [9.688, 4.899, 7.565], [8.979, 2.593, 8.538], [5.714, 4.137, 5.486], [3.386, 6.817, 11.961], [1.204, 6.624, 19.998], [8.394, 7.933, 10.613], [9.943, 1.676, 7.587], [4.864, 8.307, 10.396], [5.21, 1.019, 7.867], [3.145, 9.498, 12.311], [9.98, 0.738, 25.706], [1.343, 1.398, 20.102], [10.015, 4.244, 22.037], [1.231, 3.131, 23.69], [2.983, 4.548, 24.172], [1.231, 1.886, 25.278], [8.236, 7.13, 25.281], [10.077, 5.392, 20.314], [6.483, 4.549, 24.171], [8.326, 2.808, 21.628], [10.301, 1.486, 18.156], [8.31, 8.168, 21.547], [9.942, 6.955, 21.744], [2.901, 0.158, 20.354], [5.297, 4.698, 16.382], [8.242, 8.38, 23.699], [5.238, 2.335, 17.802], [1.232, 5.659, 23.891], [9.984, 9.794, 24.184], [1.234, 8.38, 23.698], [1.308, 2.793, 21.627], [1.167, 9.416, 20.064], [9.987, 8.427, 25.661], [2.982, 8.428, 25.654], [8.232, 1.883, 25.276], [2.98, 3.181, 25.647], [6.128, 4.825, 18.853], [6.455, 1.374, 16.486], [9.981, 3.179, 25.652], [4.731, 0.41, 23.888], [9.985, 9.525, 22.022], [8.194, 4.276, 20.292], [6.413, 9.496, 21.895], [4.122, 3.641, 19.859], [4.681, 7.914, 21.66], [2.881, 5.402, 20.335], [4.734, 5.663, 23.883], [1.246, 4.143, 20.173], [6.48, 3.18, 25.642], [3.018, 4.203, 22.067], [2.98, 9.797, 24.181], [6.698, 0.332, 20.372], [2.987, 5.986, 25.7], [6.34, 4.361, 21.891], [8.234, 0.406, 23.892], [2.923, 6.918, 21.812], [4.784, 0.988, 20.277], [2.989, 1.616, 21.924], [2.982, 0.74, 25.703], [6.602, 6.986, 21.836], [1.23, 0.408, 23.893], [4.729, 3.136, 23.688], [6.482, 9.797, 24.18], [6.554, 1.796, 21.836], [6.484, 5.986, 25.699], [4.218, 8.818, 19.765], [8.238, 3.131, 23.69], [8.235, 5.659, 23.888], [10.07, 0.296, 20.29], [4.654, 2.687, 21.57], [4.73, 1.886, 25.272], [4.735, 7.132, 25.278], [9.983, 5.984, 25.704], [9.984, 4.546, 24.176], [10.033, 1.684, 21.815], [1.234, 7.131, 25.283], [2.964, 3.082, 17.176], [6.485, 8.428, 25.652], [3.044, 9.432, 22.002], [4.733, 8.385, 23.696], [6.48, 0.74, 25.701], [1.192, 8.053, 21.536], [3.689, 6.521, 14.973], [8.503, 4.238, 14.03], [9.937, 4.386, 18.39], [7.909, 2.496, 17.423], [9.663, 8.344, 16.325], [10.233, 3.208, 15.735], [7.76, 0.053, 15.772], [3.206, 1.292, 16.78], [8.303, 1.496, 20.023], [4.608, 0.834, 15.722], [3.394, 5.478, 18.282], [8.319, 8.828, 15.376], [4.224, 4.224, 11.817], [5.04, 8.883, 18.079], [6.179, 10.298, 18.177], [8.705, 8.669, 13.717], [6.523, 2.809, 15.104], [4.549, 4.128, 17.905], [4.866, 6.201, 20.463], [9.634, 1.878, 13.543], [4.5, 8.536, 16.362], [9.587, 10.405, 11.133], [7.92, 5.038, 16.479], [6.073, 7.574, 18.385], [3.286, 0.069, 18.153], [6.704, 5.557, 20.434], [5.134, 7.39, 14.786], [1.836, 0.896, 15.869], [7.05, 4.548, 15.096], [8.341, 9.492, 20.038], [0.565, 4.195, 13.378], [9.626, 2.929, 17.438]]}, "structure_after_r2SCAN": {"cell_angstrom": [10.5, 10.5, 31.0], "elements": "O O O Si O O Si O O Si Si Si O O Si Si O Si O Si O Si Si Si O O Si O Si O O O Si Si O O Si O O Si O O Si O O O O O O O O O O Si O Si Si O O Si O O O O O O O O Si O O O O O O O Hf Hf Hf Hf Hf Hf O Hf O Hf O O O O Hf O Hf O O O Hf O O Hf O O O O O O Hf Hf O O O O Hf Hf O O O O O O O O O O Hf O O O O O Hf Hf Hf Hf O Hf O Hf O O O O O Hf O O O O O O O W O O O W O W O O O W O O O O O O O W W O W O O W", "tags": "10010000100000111011110111110010001010000100001011110011000110000111010121122221211111121222112222112211111121212121211121222121221122221212122111111111111111111111111111111111", "positions_angstrom": [[0.924, 0.638, 12.436], [1.394, 6.51, 7.551], [8.62, 4.161, 5.294], [0.582, 4.339, 11.612], [8.257, 10.079, 8.833], [5.277, 7.773, 5.765], [3.845, 8.242, 6.333], [9.301, 0.424, 6.732], [5.819, 2.069, 12.063], [4.896, 7.31, 9.044], [1.675, 0.043, 8.919], [8.517, 4.153, 8.422], [9.757, 8.275, 7.465], [2.667, 0.768, 7.882], [8.351, 9.622, 10.427], [6.997, 1.554, 11.041], [8.426, 2.048, 11.498], [6.628, 7.547, 6.619], [4.274, 5.908, 9.686], [2.383, 0.366, 11.919], [1.924, 4.892, 10.856], [10.201, 3.333, 14.036], [4.367, 3.67, 6.336], [4.088, 8.239, 11.832], [7.057, 7.954, 15.592], [8.34, 5.275, 9.63], [9.23, 6.458, 10.382], [0.229, 2.82, 11.156], [2.022, 5.938, 6.168], [6.277, 7.185, 8.186], [4.062, 2.303, 10.047], [3.202, 4.806, 6.202], [3.911, 0.792, 6.872], [8.727, 9.536, 7.383], [6.574, 2.31, 9.632], [3.847, 7.892, 7.937], [9.981, 1.417, 11.872], [3.892, 2.138, 5.914], [4.679, 3.568, 7.926], [0.535, 7.675, 8.272], [0.061, 2.708, 6.462], [6.458, 5.905, 14.188], [7.195, 4.681, 5.964], [7.486, 8.92, 6.551], [1.434, 8.998, 8.515], [0.747, 5.16, 5.452], [8.596, 6.447, 19.908], [3.81, 9.864, 6.091], [0.042, 6.997, 9.622], [6.999, 10.394, 10.998], [5.195, 8.213, 13.157], [3.285, 1.646, 12.4], [7.202, 4.192, 7.502], [10.064, 4.243, 6.113], [9.929, 5.525, 11.55], [3.45, 5.418, 11.032], [5.148, 2.332, 8.854], [7.341, 6.294, 5.903], [0.371, 0.977, 8.718], [4.343, 2.58, 11.618], [2.364, 0.148, 10.332], [2.702, 7.331, 5.579], [9.688, 4.899, 7.565], [8.979, 2.593, 8.538], [5.714, 4.137, 5.486], [3.4, 6.78, 11.952], [1.697, 6.413, 19.974], [8.412, 7.926, 10.641], [9.943, 1.676, 7.587], [4.872, 8.296, 10.398], [5.21, 1.019, 7.867], [3.18, 9.463, 12.336], [10.465, 0.483, 25.66], [1.806, 1.178, 20.06], [10.509, 4.0, 21.989], [1.716, 2.876, 23.644], [3.468, 4.293, 24.126], [1.715, 1.63, 25.232], [8.721, 6.875, 25.235], [10.569, 5.178, 20.256], [6.968, 4.294, 24.125], [8.813, 2.577, 21.574], [10.83, 1.426, 18.036], [8.776, 7.926, 21.495], [10.413, 6.73, 21.686], [3.388, -0.046, 20.301], [5.65, 4.558, 16.358], [8.727, 8.124, 23.653], [5.706, 2.158, 17.741], [1.717, 5.404, 23.845], [10.468, 9.539, 24.138], [1.719, 8.125, 23.652], [1.783, 2.57, 21.576], [1.66, 9.197, 20.029], [10.471, 8.172, 25.615], [3.467, 8.173, 25.608], [8.717, 1.628, 25.23], [3.465, 2.926, 25.601], [6.588, 4.6, 18.818], [6.967, 1.282, 16.393], [10.466, 2.924, 25.606], [5.216, 0.155, 23.842], [10.472, 9.288, 21.98], [8.683, 4.073, 20.268], [6.887, 9.26, 21.835], [4.584, 3.426, 19.822], [5.17, 7.706, 21.606], [3.363, 5.192, 20.314], [5.219, 5.408, 23.837], [1.722, 3.928, 20.125], [6.964, 2.925, 25.596], [3.497, 3.965, 22.03], [3.465, 9.542, 24.134], [7.185, 0.112, 20.303], [3.472, 5.731, 25.654], [6.795, 4.117, 21.829], [8.719, 0.151, 23.846], [3.414, 6.702, 21.788], [5.275, 0.788, 20.236], [3.467, 1.392, 21.868], [3.466, 0.485, 25.657], [7.085, 6.736, 21.82], [1.714, 0.153, 23.847], [5.214, 2.881, 23.642], [6.966, 9.542, 24.134], [7.054, 1.556, 21.783], [6.968, 5.731, 25.653], [4.723, 8.637, 19.711], [8.722, 2.876, 23.644], [8.719, 5.404, 23.842], [10.554, 0.064, 20.274], [5.143, 2.455, 21.519], [5.215, 1.631, 25.226], [5.22, 6.877, 25.232], [10.467, 5.729, 25.658], [10.468, 4.291, 24.13], [10.511, 1.444, 21.792], [1.718, 6.876, 25.236], [3.405, 2.891, 17.142], [6.97, 8.173, 25.606], [3.536, 9.21, 21.953], [5.218, 8.13, 23.65], [6.964, 0.484, 25.654], [1.682, 7.829, 21.489], [3.99, 6.411, 14.957], [8.85, 4.326, 14.038], [10.401, 4.306, 18.323], [8.378, 2.423, 17.409], [9.794, 8.161, 16.75], [10.625, 3.174, 15.637], [8.378, 0.049, 15.759], [3.715, 1.107, 16.72], [8.805, 1.276, 19.965], [5.132, 0.658, 15.671], [3.832, 5.283, 18.279], [8.752, 8.745, 15.512], [4.225, 4.206, 11.822], [5.495, 8.708, 17.997], [6.676, 10.097, 18.116], [9.467, 8.437, 13.989], [6.985, 2.766, 15.09], [4.957, 3.919, 17.868], [5.347, 6.021, 20.407], [9.746, 1.917, 13.518], [4.734, 8.409, 16.36], [9.592, 10.398, 11.124], [8.205, 5.071, 16.489], [6.486, 7.355, 18.222], [3.759, -0.077, 18.127], [7.173, 5.334, 20.377], [5.37, 7.358, 14.734], [2.359, 0.686, 15.802], [7.386, 4.552, 15.091], [8.823, 9.27, 20.011], [0.825, 4.162, 13.25], [10.097, 2.846, 17.357]]}, "run_times": ["melt and quench of 2 cells with the learned potential PET-MAD, 64 runs (176 atoms): 2,266 to 5,828 s each on 4 vCPUs (AMD EPYC, Intel Xeon).", "r²SCAN relaxation, 126 runs (176 atoms): 113 to 816 s each on 16 vCPUs (AMD EPYC, Intel Xeon).", "HSE06 single point, 4 runs (176 atoms): 574 to 992 s each on 16 vCPUs (AMD EPYC, Intel Xeon).", "r²SCAN relaxation (176 atoms): 554 s on 16 vCPUs (AMD EPYC)."]}